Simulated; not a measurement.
{"formula": "In2ZrBr6", "space_group": "P4/mnc", "property": "refractive index and optical absorption", "method": {"name": "r²SCAN+rVV10 by independent particles, moved to HSE06's gap, without excitons, local fields, phonons or spin–orbit coupling", "program": "dft", "known_error": "In our tests on 54 crystals with direct gaps over 1.2 eV, it missed the refractive index measured below the gap by 3% on average, while Abbe numbers were about a quarter too high, and absorption near the edge was often only half the measured."}, "notes": ["The onsets share the error of HSE06's gap. In our tests on 31 oxides and halides of Zn, Cd, Ga, In, Ge, Sn or Sb, HSE06's gap was nearly always narrower than the measured one, by 0.55 eV on average.", "The remaining notes are on the crystal's structure and ground state.", "A real form can lie above another if it is made at high pressure or temperature. DFT can also misrank two forms, as r²SCAN puts rutile above anatase, and hcp Co above bcc.", "The gap of a halide in r²SCAN+rVV10 is typically 25 to 35% too narrow, by our tests."], "structure": {"cell": {"a": 7.206, "c": 10.891}, "sites": [["In", "4d", 0, 0.5, 0.25], ["Zr", "2a", 0, 0, 0], ["Br", "4e", 0, 0, 0.2424], ["Br", "8h", 0.1943, 0.3071, 0]], "relaxed_in": "r²SCAN+rVV10", "starting_structure": "a calculated one from the Materials Project"}, "values": {"refractive_index_at_long_wavelengths": 2.24, "electronic_permittivity": 5.04, "refractive_index_at_589_nm": 2.39, "refractive_index_at_589_nm_by_polarisation": {"across c": 2.39, "along c": 2.4}, "birefringence_at_long_wavelengths": 0.013, "birefringence_at_589_nm": 0.006, "abbe_number": 10, "onset_of_direct_absorption_at_1_per_μm_eV": 3.16, "onset_above_band_gap_eV": 0.25, "onset_of_direct_absorption_at_10_per_μm_eV": 3.36, "direct_absorption_at_589_nm_per_μm": 0, "efficiency_of_an_ideal_solar_cell_0.5_μm_thick_by_direct_absorption_percent": 3.7}, "ground_state": {"method": "r²SCAN+rVV10", "program": "dft", "energy_above_hull_meV_per_atom": 6, "magnetic_order": "none"}, "notes_on_the_results": {"notes": ["Every transition is moved up by 0.57 eV, which makes the least direct gap 2.93 eV, as in HSE06. That is also its band gap, to within 0.02 eV.", "The transition across r²SCAN+rVV10's least direct gap, at Γ, is weak: its Kane energy 2|p|²/m is 0.19 eV, as a mean over polarisations (0.28 across c and 0.00 along c). That is summed over the 2 transitions within about 0.03 eV of the lowest. The first transition at that point whose mean Kane energy is 1 eV or more lies 0.94 eV higher.", "Some polarisation reaches 1 per μm at 3.05 eV, and at 3.34 eV all of them do, a spread of 0.29 eV. By axis, it is first reached at 3.05 eV across c and 3.34 eV along c.", "Up to 10 eV, the mean ε₂, smoothed, has peaks of 3.7 at 3.6 eV, 6.5 at 4.8 eV, 7.5 at 5.8 eV and 7.2 at 6.8 eV.", "Sunlight (AM1.5G) offers 2.4 mA/cm² above the band gap of 2.91 eV, of which a film 500 nm thick on a mirror, with no reflection at its front, absorbs 1.6. With only the radiative loss of a perfect absorber with that gap, a film's efficiency would be 3.7%.", "The remaining notes are on the crystal's structure and ground state.", "The crystal lies 6 meV per atom above another structure of this formula, one from OQMD in space group P2_1/c."]}, "run_times": {"this_property": ["HSE06 single point (18 atoms, 32 k-points): 19 s on 32 vCPUs (AMD EPYC).", "r²SCAN+rVV10 single point with independent-particle optics, 2 runs (18 atoms, 36 k-points): 45 s (1 k-point for the optics, 45 empty bands) and 9.0 min (108 empty bands) on 4 vCPUs (AMD EPYC).", "Together these used 49 vCPU-minutes."]}}